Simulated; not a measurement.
{"film": "amorphous HfSiO₄", "guest": "In", "method": "Plane-wave PAW DFT in our DFT code, at Γ, in fixed periodic cells with one added atom of the guest. Many starts were proposed by a learned potential, and r²SCAN found every structure here, with a cutoff of 330 eV, coarse grids and a held total spin. Energies are single points at those structures, with a free spin and the program's search for lower electronic states, in r²SCAN, r²SCAN+rVV10 and PBEsol at 570 eV, and in HSE06 and DD-PBE0 at 510 eV. (The cutoffs are smooth, and the program's warnings quote their upper ends, 10% higher.) Another method may prefer another site, spin or path than r²SCAN's. DD-PBE0 is PBE0 with 1/ε∞ of exact exchange, here 0.33. A full shell with a wide gap was tested for a magnetic state only in r²SCAN. There is no spin–orbit coupling, and no thermal or zero-point term. A cell's highest filled and lowest empty Kohn–Sham levels are given where they lie at the guest, shifted for its images, which can put them outside the gap.", "cells": "The film is modelled by 6 periodic cells, with no surface, which were chosen from 8 for a low energy, a wide gap and few dangling bonds. First the learned potential PET-MAD-S 1.6 quenched them from the melt at a median rate of about 70 K/ps, with springs to keep hot anions from pairing. r²SCAN, in an earlier build of our DFT code, then aged each by keeping whichever of over 100 local disturbances lowered it, and r²SCAN+rVV10 relaxed it to zero stress. This record uses 3 of them.", "check_against_measurements": "We found no measured energy of solution or charge level to check these against. Ten ions' bonds in silica, two silicate glasses and As₂Se₃ were a mean of 3.7% from those in X-ray absorption, and mostly too long, which missed our mark of 3%. The measured ions have compensating charges nearby, which these lack, and six are in a glass of another composition.", "known_errors": "Cells scatter by a median 0.14 eV, and in 10 trials another seed's first search moved the stablest energy by a mean of 0.15 eV (each about 6% of a typical one), and at worst by 0.65 eV. In cells four times as large, 9 energies at charge +1 moved by a mean of 0.02 eV (about 1%), 16 at +2 by 0.10 eV (2%), and 10 at higher charges by 0.25 eV (5%), and at worst by 0.53 eV. About a tenth of charged sites have a potential that is centred away from the guest, and can be further off. VASP's r²SCAN, at the same structures, differed from 21 energies of solution by a mean of 0.04 eV (1.5%). A search twice as hard found a site over 0.1 eV lower for 16 of 81 charges, and ended that much higher for 3. Real films have rarer and deeper sites, and other defects, than a few small cells do, and their density may differ.", "film_alone": {"atoms_in_a_cell": {"Hf": 18, "O": 72, "Si": 18}, "density_g_per_cm3": 5.52, "r²SCAN_permittivity_at_Γ_as_a_median_of_three_cells": {"static": 8.7, "optical": 3.03}, "gap_at_Γ_eV": {"r²SCAN": 4.81, "r²SCAN+rVV10": 4.77, "PBEsol": 4.25, "HSE06": 5.96, "DD-PBE0": 7.52}}, "definitions": "An energy of solution is that of moving one atom from its own crystal (tetragonal In, relaxed in each semilocal method on a dense mesh), or from the vacuum, to the lowest site found in a cell. Any electrons go to or from the middle of that method's gap. A real contact sets another Fermi level, and each eV higher adds the charge × 1 eV, so a negative energy needn't mean that the metal dissolves. A charge is the whole cell's, and needn't be the guest's oxidation state. Its images are corrected by Kumagai and Oba's scheme. Charges from 0 to +3 were tried. A learned potential relaxed over 100 starts in a cell, in its voids and its bonds, and at each charge r²SCAN relaxed the lowest few and some others. In cell 1 r²SCAN also started from low sites found there for Ta, La and Ga. In cell 2 r²SCAN also started from low sites found there for Y, Au and Ag. In cell 3 r²SCAN also started from low sites found there for Mo, Sn and Ag. The guest replaces no atom, so a slow reaction with the film could end lower. A charge has values only if r²SCAN leaves no loose electron, hole or spin in the film in at least half of the cells, though the film's own bonds may take up or give a pair of electrons. A level under 0 or over the gap lies in a band. Two of the film's atoms count as bonded up to 0.33 Å over their covalent radii's sum, unless both are Si, Ge, B or P and they share two or more N, O or C neighbours. A bond is listed as broken or made only if their distance also changes by over 0.5 Å, and a metal's contacts with metals, Si or Ge aren't listed.", "stablest_charge_at_mid-gap": {"r²SCAN": "+1", "r²SCAN+rVV10": "+1", "PBEsol": "+1", "HSE06": "+1", "DD-PBE0": "+1"}, "its_mean_energy_of_solution_eV": {"from_its_crystal": {"r²SCAN": -0.35, "r²SCAN+rVV10": -0.53, "PBEsol": -0.18}, "from_the_free_atom": {"r²SCAN": -2.75, "r²SCAN+rVV10": -3.18, "PBEsol": -2.9, "HSE06": -2.62, "DD-PBE0": -2.75}}, "references'_moments_μB": {"the_free_atom": 1.0}, "mean_charge_levels_over_the_valence_edge_eV": {"r²SCAN": {"+3/+1": 1.61, "+1/0": 4.11}, "r²SCAN+rVV10": {"+3/+1": 1.61, "+1/0": 4.09}, "PBEsol": {"+3/+1": 1.28, "+1/0": 3.81}, "HSE06": {"+3/+1": 2.38, "+1/0": 4.97}, "DD-PBE0": {"+3/+1": 3.31, "+1/0": 5.88}}, "methods_agree_on": {"the_stablest_charge": true, "the_sign_from_its_crystal": true, "the_sign_from_the_free_atom": true}, "by_charge": {"0": {"mean_from_its_crystal_eV": {"r²SCAN": 1.36, "r²SCAN+rVV10": 1.17, "PBEsol": 1.51}, "mean_from_the_free_atom_eV": {"r²SCAN": -1.04, "r²SCAN+rVV10": -1.48, "PBEsol": -1.21, "HSE06": -0.63, "DD-PBE0": -0.63}, "r²SCAN_lowest_sites": {"cell 1": {"film's_bonds_changed": "none", "neighbours_Å": "O 2.65", "guest's_Bader_charge_e": 0.92, "cell's_moment_μB": 1.0}, "cell 2": {"from_its_crystal_eV": 1.67, "film's_bonds_changed": {"broken": {"Hf–O": 4}, "made": {"Hf–O": 2}}, "neighbours_Å": "O 2.56, O 2.59, O 2.63", "guest's_Bader_charge_e": 0.62, "cell's_moment_μB": 1.0, "guest's_Hirshfeld_moment_μB": 0.31}, "cell 3": {"from_its_crystal_eV": 1.22, "film's_bonds_changed": "none", "neighbours_Å": "O 2.39, Hf 3.05, Hf 3.24", "guest's_Bader_charge_e": 0.52, "cell's_moment_μB": 1.0, "guest's_Hirshfeld_moment_μB": 0.3, "highest_filled_level": {"over_the_film's_valence_edge_eV": 3.37, "share_on_the_guest": 0.31}, "lowest_empty_level": {"over_the_film's_valence_edge_eV": 4.59, "share_on_the_guest": 0.28}}}}, "+1": {"mean_from_its_crystal_eV": {"r²SCAN": -0.35, "r²SCAN+rVV10": -0.53, "PBEsol": -0.18}, "mean_from_the_free_atom_eV": {"r²SCAN": -2.75, "r²SCAN+rVV10": -3.18, "PBEsol": -2.9, "HSE06": -2.62, "DD-PBE0": -2.75}, "r²SCAN_lowest_sites": {"cell 1": {"charge_correction_in_that_eV": 0.23, "film's_bonds_changed": "none", "neighbours_Å": "O 2.63", "guest's_Bader_charge_e": 0.93, "cell's_moment_μB": 0, "highest_filled_level": {"over_the_film's_valence_edge_eV": 0.3, "share_on_the_guest": 0.61}, "atoms_within_3.6_Å_of_the_guest_xyz": "O -0.25 -0.70 -2.52; O 0.04 1.84 2.14; O 1.65 -1.87 -1.44; O 2.45 0.03 1.59; O 2.60 1.40 -0.60; O -2.09 -1.20 1.91; O 0.50 -0.96 3.05; O -1.53 2.87 0.19; Si -1.33 2.65 1.77; O -2.15 1.14 -2.50; O 1.85 -2.78 1.11; Si 1.00 -1.68 -2.94"}, "cell 2": {"from_its_crystal_eV": -0.19, "charge_correction_in_that_eV": 0.19, "film's_bonds_changed": {"broken": {"Hf–O": 1}}, "neighbours_Å": "O 2.39", "guest's_Bader_charge_e": 0.89, "cell's_moment_μB": 0, "highest_filled_level": {"over_the_film's_valence_edge_eV": 0.47, "share_on_the_guest": 0.56}}, "cell 3": {"from_its_crystal_eV": -0.4, "charge_correction_in_that_eV": 0.18, "film's_bonds_changed": {"broken": {"Hf–O": 1}}, "neighbours_Å": "O 2.27, O 2.38, O 2.53, Hf 3.18", "guest's_Bader_charge_e": 0.89, "cell's_moment_μB": 0, "highest_filled_level": {"over_the_film's_valence_edge_eV": 0.64, "share_on_the_guest": 0.48}}}}, "+2": {"mean_from_its_crystal_eV": {"r²SCAN": 0.57, "r²SCAN+rVV10": 0.36, "PBEsol": 0.84}, "mean_from_the_free_atom_eV": {"r²SCAN": -1.83, "r²SCAN+rVV10": -2.28, "PBEsol": -1.89, "HSE06": -1.86, "DD-PBE0": -2.15}, "r²SCAN_lowest_sites": {"cell 1": {"charge_correction_in_that_eV": 0.68, "film's_bonds_changed": {"broken": {"Hf–O": 2}, "made": {"Hf–O": 2}}, "neighbours_Å": "O 2.14, O 2.30, O 2.33, O 2.42", "guest's_Bader_charge_e": 1.48, "cell's_moment_μB": 1.0, "guest's_Hirshfeld_moment_μB": 0.56, "highest_filled_level": {"over_the_film's_valence_edge_eV": 1.19, "share_on_the_guest": 0.5}, "lowest_empty_level": {"over_the_film's_valence_edge_eV": 2.41, "share_on_the_guest": 0.5}}, "cell 2": {"from_its_crystal_eV": 0.48, "charge_correction_in_that_eV": 0.53, "film's_bonds_changed": {"broken": {"Hf–O": 5}, "made": {"Hf–O": 3}}, "neighbours_Å": "O 2.17, O 2.34, O 2.41, O 2.42, O 2.65", "guest's_Bader_charge_e": 1.49, "cell's_moment_μB": 1.0, "guest's_Hirshfeld_moment_μB": 0.57, "highest_filled_level": {"over_the_film's_valence_edge_eV": 1.17, "share_on_the_guest": 0.5}, "lowest_empty_level": {"over_the_film's_valence_edge_eV": 2.38, "share_on_the_guest": 0.51}}, "cell 3": {"from_its_crystal_eV": 0.72, "charge_correction_in_that_eV": 0.72, "film's_bonds_changed": "none", "neighbours_Å": "O 2.24, O 2.26, O 2.31, O 2.34", "guest's_Bader_charge_e": 1.45, "cell's_moment_μB": 1.0, "guest's_Hirshfeld_moment_μB": 0.54, "highest_filled_level": {"over_the_film's_valence_edge_eV": 1.36, "share_on_the_guest": 0.48}, "lowest_empty_level": {"over_the_film's_valence_edge_eV": 2.48, "share_on_the_guest": 0.48}}}}}, "doubts": ["Some of these results are doubtful; see the notes after them."], "notes_on_the_results": {"doubts": ["At charge 0 in cell 1, in r²SCAN, r²SCAN+rVV10, PBEsol, HSE06 and DD-PBE0, an electron lies in the film, away from the guest."]}, "run_times": ["the guest's starting places, by geometry alone, 3 runs: 5 to 6 s each on 4 vCPUs (AMD EPYC 9755).", "relaxations with a learned potential, and not DFT, 24 runs (109 atoms): 7 to 19 s each on one shared H100.", "relaxations at each charge, in r²SCAN at the searches' cutoff, in our DFT code, 3 runs (109 atoms): 82 to 104 s each on one H100.", "relaxations at each charge, in r²SCAN at the searches' cutoff, in our DFT code, 12 runs (109 atoms): 203 to 635 s each on 4 vCPUs (AMD EPYC 9755).", "single points in r²SCAN, then r²SCAN+rVV10, then PBEsol, with the search for lower states, in our DFT code, 15 runs (108 to 109 atoms): 146 to 377 s each on 8 vCPUs (AMD EPYC, AMD EPYC 9755).", "single points in HSE06, then DD-PBE0, with the search for lower states, in our DFT code, 3 runs (108 atoms): 18 to 23 s each on one H200.", "relaxations of the film with the guest taken out, in r²SCAN at the searches' cutoff, in our DFT code, 5 runs (108 atoms): 183 to 551 s each on 4 vCPUs (AMD EPYC 9755).", "single points in r²SCAN, with the search for lower states, in our DFT code, 4 runs (108 atoms): 90 to 201 s each on 8 vCPUs (AMD EPYC 9755).", "single points in HSE06, then DD-PBE0, with the search for lower states, in our DFT code, 10 runs (109 atoms): 18 to 44 s each on one H100.", "single points in HSE06, then DD-PBE0, with the search for lower states, in our DFT code, 2 runs (109 atoms): 348 to 1,433 s each on 16 vCPUs (Intel Xeon 6975P-C).", "the free atom in r²SCAN, in our DFT code (1 atoms): 252 s on 8 vCPUs (AMD EPYC).", "the free atom in r²SCAN+rVV10, in our DFT code (1 atoms): 210 s on 8 vCPUs (AMD EPYC).", "the free atom in PBEsol, in our DFT code (1 atoms): 164 s on 8 vCPUs (AMD EPYC).", "the free atom in HSE06, in our DFT code (1 atoms): 143 s on 8 vCPUs (AMD EPYC).", "the free atom in DD-PBE0, in our DFT code (1 atoms): 334 s on 8 vCPUs (AMD EPYC 9755).", "the guest's own crystal, relaxed in r²SCAN, in our DFT code (1 atoms): 46 s on 8 vCPUs (AMD EPYC).", "the guest's own crystal, relaxed in r²SCAN+rVV10, in our DFT code (1 atoms): 32 s on 8 vCPUs (AMD EPYC).", "the guest's own crystal, relaxed in PBEsol, in our DFT code (1 atoms): 26 s on 8 vCPUs (AMD EPYC)."]}